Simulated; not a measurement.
{"title": "On SnF₄(001), one Sn atom takes 4 Br in exchange for the surface's halide", "sort": "ligand exchange", "process": "A model of a step in thermal atomic layer etching. Materials and reagents are varied systematically, so this pair needn't be a known or workable etch.", "surface": "SnF₄(001). The reacting atom is one of the top Sn atoms, chosen for its low coordination. It starts with 6 F as neighbours, of which 2 F are terminal.", "notation": "Each energy is that of its equation's right side less the left, so it's negative where energy is released. What isn't in square brackets is a gas.", "series": [{"series": "On fluorides and fluorinated surfaces, a metal atom takes 4 Br in exchange for the surface's halide", "what_changes": "the surface", "here": "SnF₄(001)"}, {"series": "On SnF₄(001), one Sn atom takes 4 of an anionic ligand in exchange for the surface's halide", "what_changes": "the ligand", "here": "Br"}, {"series": "On SnF₄(001), one Sn atom takes one Br after another", "what_changes": "their number", "here": 4}, {"series": "On fluorides and fluorinated surfaces, a metal atom takes as many Br as its valence", "what_changes": "the surface", "here": "SnF₄(001)"}], "method": {"slab": "The slab was cut from the crystal, at r²SCAN+rVV10's lattice, as a stoichiometric and nonpolar one whose ending the learned potential PET-MAD chose. Both its sides were relaxed in r²SCAN+rVV10 before its lowest atoms were held. For this record DFT relaxed all but the 40 held atoms of the slab's 150 (Sn₃₀F₁₂₀), in a periodic cell of 12.84 by 12.84 Å at 90° (1.65 nm²) that is 30 Å high.", "dft": "Plane-wave PAW DFT in our DFT code, with a cutoff of 570 eV (around which the plane waves fade out), the Γ point alone, Gaussian smearing of 0.02 eV and a dipole correction. Each gas is one molecule in a box, at the same cutoff. Structures were converged on r²SCAN+rVV10's own forces, to 0.03 eV/Å unless a doubt says otherwise, by our optimiser, in which a learned potential only chooses the next point. Each energy is then a single point with a search for lower electronic states, magnetic ones included. The values in HSE06-D3(BJ), rev-vdW-DF2, RPBE and ωB97M-V are such single points on r²SCAN+rVV10's structures, and not those methods' own minima or saddles. RPBE has no dispersion term, so can put a state that dispersion binds, as it does a large adsorbed molecule, far too high.", "search": "Each changed surface was searched with the potential PET-MAD-S 1.6, learned from r²SCAN without spin, with D3(BJ) added, in 432 to 480 relaxations from random starts, short hot dynamics, ligands placed anew and hops of anions. Only forms in which every ligand is whole and bonded to the reacting atom, and no other metal atom has moved by over 1.6 Å, were counted. Those counts include a deeper search, from new starts and with more moves of anions, for the surface with 3 Br on its Sn atom and 3 F fewer, the surface with 4 Br on its Sn atom and 4 F fewer and the surface without its Sn atom and 4 F. The vacancy was also searched without the limit on moves, which gained 0.1 eV at most. Molecules' shapes and spins were searched with the learned potential OrbMol-v2. DFT relaxed the lowest one or few of each, and its own lowest is given. A lower form may exist.", "crystal": "The bulk crystal is SnF₄ in the space group I4/mmm, relaxed in r²SCAN+rVV10, with a 6×6×7 mesh of k-points."}, "known_errors": ["This sort missed our check against the temperatures at which chlorosilanes and TiCl₄ begin to etch fluoride powders, which tests only an order. Over 17 cases, the energy of an atom's whole removal from one flat face in r²SCAN+rVV10 put 28 of 38 like pairs (74%) in the measured order, where the mark was 75% and chance gives 50%. Those cases rest on seven slabs, and no other ligand or sort of surface was tested.", "A search with twice the effort and another seed led DFT to a form of one of the changed surfaces over 0.1 eV lower in 11 of 46 repeated cases (by up to 1.33 eV). Those repeats were made without any deeper search. On halides, slabs with 1.5 to 2.1 times the atoms changed 12 cases' energies by 0.076 eV on average (2.1% of their mean size), and by at most 0.22. VASP, on the same structures and where it found the same total moments, changed 26 cases' energies by 0.035 eV on average (1.3% of their mean size), and by at most 0.18. A finer k-mesh changed 24 cases' energies by 0.007 eV on average (0.2% of their mean size), and by at most 0.08.", "With two or more ligands on the atom, one search alone can miss a far lower form. ", "Molecules and crystals passed our check of the changes between like cases, against measured or tabulated enthalpies, which include the vibrations that these energies lack. r²SCAN+rVV10's mean errors, with their shares of the enthalpies' mean size, were 0.17 eV (5%) for 19 sublimations of halides, 0.10 eV (9%) for 13 gaseous dimers and adducts, 0.31 eV (33%) for 9 gas reactions that each exchange two to four F for Cl (half of it from InF₃ alone) and 0.33 eV (35%) for 4 reactions that form gaseous acetylacetonates. In the first two groups its values mostly lie above the enthalpies. On r²SCAN+rVV10's structures the four shares were 4, 8, 50 and 52% in HSE06-D3(BJ); 11, 10, 39 and 46% in rev-vdW-DF2; 43, 42, 41 and 53% in RPBE; 4, 5, 35 and 24% in ωB97M-V.", "Energies are electronic ones, extrapolated to no smearing, with no zero-point, thermal or entropy terms and no spin–orbit coupling. They hold for this slab and coverage, and the slab's size wasn't varied for this case.", "These are differences between minima. No barrier was calculated, nor any decomposition of the ligands, and each gas is the one written molecule, though some would condense or form larger ones."], "values": [{"quantity": "energy to take up the last ligand from its acid", "definition": "[the surface with 3 Br on its Sn atom and 3 F fewer] + HBr → [the surface with 4 Br on its Sn atom and 4 F fewer] + HF", "eV": {"r²SCAN+rVV10": 0.06, "HSE06-D3(BJ)": -0.17, "rev-vdW-DF2": -0.29, "RPBE": -0.46, "ωB97M-V": 0.0}, "agreement": "The 4 methods with dispersion disagree on the sign, and span 0.35 eV. RPBE, without dispersion, has the opposite sign to r²SCAN+rVV10."}, {"quantity": "energy for the atom to leave with its ligands", "definition": "[the surface with 4 Br on its Sn atom and 4 F fewer] → [the surface without its Sn atom and 4 F] + SnBr₄", "eV": {"r²SCAN+rVV10": 1.85, "HSE06-D3(BJ)": 1.72, "rev-vdW-DF2": 1.38, "RPBE": -0.29, "ωB97M-V": 1.56}, "agreement": "The 4 methods with dispersion agree on the sign, and span 0.47 eV, or 25% of r²SCAN+rVV10's value. RPBE, without dispersion, has the opposite sign to r²SCAN+rVV10."}, {"quantity": "energy for the atom to leave as its plain halide", "definition": "[the starting surface] → [the surface without its Sn atom and 4 F] + SnF₄", "eV": {"r²SCAN+rVV10": 4.56, "HSE06-D3(BJ)": 4.04, "rev-vdW-DF2": 3.28, "RPBE": 1.47, "ωB97M-V": 4.3}, "agreement": "The 4 methods with dispersion agree on the sign, and span 1.28 eV, or 28% of r²SCAN+rVV10's value. RPBE, without dispersion, has the same sign as r²SCAN+rVV10."}, {"quantity": "energy of the whole removal from this site", "definition": "[the starting surface] + 4 HBr → [the surface without its Sn atom and 4 F] + SnBr₄ + 4 HF", "eV": {"r²SCAN+rVV10": 2.4, "HSE06-D3(BJ)": 1.42, "rev-vdW-DF2": 1.1, "RPBE": -0.59, "ωB97M-V": 2.05}, "agreement": "The 4 methods with dispersion agree on the sign, and span 1.30 eV, or 54% of r²SCAN+rVV10's value. RPBE, without dispersion, has the opposite sign to r²SCAN+rVV10."}, {"quantity": "energy of the whole removal from the bulk crystal", "definition": "[one Sn atom's share of the bulk crystal] + 4 HBr → SnBr₄ + 4 HF", "eV": {"r²SCAN+rVV10": -0.03, "HSE06-D3(BJ)": -0.88, "rev-vdW-DF2": -0.71, "RPBE": -1.77, "ωB97M-V": -0.29}, "agreement": "The 4 methods with dispersion agree on the sign, and span 0.85 eV."}, {"quantity": "energy to take up the last ligand from another reagent", "definition": "[the surface with 3 Br on its Sn atom and 3 F fewer] + SiBr₄ → [the surface with 4 Br on its Sn atom and 4 F fewer] + SiFBr₃", "eV": {"r²SCAN+rVV10": -0.49, "HSE06-D3(BJ)": -0.58, "rev-vdW-DF2": -0.78, "RPBE": -0.91, "ωB97M-V": -0.54}, "agreement": "The 4 methods with dispersion agree on the sign, and span 0.29 eV, or 59% of r²SCAN+rVV10's value. RPBE, without dispersion, has the same sign as r²SCAN+rVV10."}, {"quantity": "energy of the whole removal from this site by that reagent", "definition": "[the starting surface] + 4 SiBr₄ → [the surface without its Sn atom and 4 F] + SnBr₄ + 4 SiFBr₃", "eV": {"r²SCAN+rVV10": 0.21, "HSE06-D3(BJ)": -0.2, "rev-vdW-DF2": -0.82, "RPBE": -2.42, "ωB97M-V": -0.09}, "agreement": "The 4 methods with dispersion disagree on the sign, and span 1.03 eV, at least twice the size of r²SCAN+rVV10's value. RPBE, without dispersion, has the opposite sign to r²SCAN+rVV10."}], "notes": ["In the search for the surface with 3 Br on its Sn atom and 3 F fewer, the learned potential met a form 0.73 eV below its own lowest, in which a ligand was no longer bonded to the reacting atom, and which DFT didn't calculate. That form was passed over, so the state may be metastable.", "In the search for the surface with 4 Br on its Sn atom and 4 F fewer, the learned potential met a form 0.46 eV below its own lowest, in which a ligand was no longer bonded to the reacting atom, and which DFT didn't calculate. That form was passed over, so the state may be metastable."], "states": {"about": "All of these are r²SCAN+rVV10's, unless a key names another method. An atom's number is its place in the cell, and a bonded neighbour is any atom within about 1.3 times the sum of the covalent radii. A slab's gap and edges are those of the whole thin slab at its k-points, surface states and underside included, so they aren't the material's own. Where a molecule has no bound empty level, its LUMO is a state of its box. The dipole is the whole cell's, and is positive where its positive end is on top. Numbers differ from state to state. Positions are those of the reacting atom, its ligands and their bonded neighbours, or of the atoms around a vacancy, with the vacuum along +z.", "each": [{"state": "the starting surface", "formula": "Sn₃₀F₁₂₀", "bonded_neighbours_Å": {"Sn13": "F79 1.87, F80 1.89, F78 2.03, F83 2.03, F117 2.03, F92 2.03"}, "bonds_that_tie_it_to_the_surface_Å": {"Sn13": [2.03, 2.03, 2.03, 2.03]}, "bader_charges_e": {"Sn13": 2.87}, "gap_eV": {"r²SCAN+rVV10": 4.47, "HSE06-D3(BJ)": 5.94}, "band_edges_from_the_vacuum_eV": {"r²SCAN+rVV10": {"highest_filled": -11.32, "lowest_empty": -6.85}, "HSE06-D3(BJ)": {"highest_filled": -12.55, "lowest_empty": -6.61}}, "dipole_e_Å": 0.0, "positions_Å": "Sn13 6.42 0.00 15.54; F78 7.06 1.93 15.56; F79 6.42 0.00 17.41; F80 6.42 0.00 13.65; F83 8.35 -0.64 15.56; F92 5.78 -1.93 15.56; F117 4.49 0.64 15.56"}, {"state": "the surface with 3 Br on its Sn atom and 3 F fewer", "formula": "Sn₃₀Br₃F₁₁₇", "other_starts_relaxed_by_dft_lie_higher_by_eV": [0.04, 0.26, 0.26], "bonded_neighbours_Å": {"Sn13": "F78 1.90, F114 2.06, F89 2.06, Br150 2.44, Br148 2.65, Br149 2.65"}, "bonds_that_tie_it_to_the_surface_Å": {"Sn13": [2.06, 2.06]}, "ligands'_bonds_to_metal_atoms_Å": ["Br: Br148–Sn10 2.61, Br148–Sn13 2.65", "Br: Br149–Sn4 2.61, Br149–Sn13 2.65", "Br: Br150–Sn13 2.44"], "rise_from_its_starting_place_Å": 0.83, "bader_charges_e": {"Sn13": 2.31, "Br148": -0.42, "Br149": -0.42, "Br150": -0.35, "sum over the ligands": -1.19}, "gap_eV": {"r²SCAN+rVV10": 2.6, "HSE06-D3(BJ)": 3.49}, "dipole_e_Å": 0.56}, {"state": "the surface with 4 Br on its Sn atom and 4 F fewer", "formula": "Sn₃₀Br₄F₁₁₆", "other_starts_relaxed_by_dft_lie_higher_by_eV": [0.09, 0.19, 0.2], "bonded_neighbours_Å": {"Sn13": "F78 2.11, F113 2.22, Br150 2.45, Br149 2.46, Br148 2.69, Br147 2.71"}, "bonds_that_tie_it_to_the_surface_Å": {"Sn13": [2.11, 2.22]}, "ligands'_bonds_to_metal_atoms_Å": ["Br: Br147–Sn13 2.71, Br147–Sn16 2.69", "Br: Br148–Sn4 2.67, Br148–Sn13 2.69", "Br: Br149–Sn13 2.46", "Br: Br150–Sn13 2.45"], "rise_from_its_starting_place_Å": 1.67, "bader_charges_e": {"Sn13": 2.02, "Br147": -0.42, "Br148": -0.41, "Br149": -0.38, "Br150": -0.36, "sum over the ligands": -1.56}, "gap_eV": {"r²SCAN+rVV10": 1.8, "HSE06-D3(BJ)": 2.64}, "band_edges_from_the_vacuum_eV": {"r²SCAN+rVV10": {"highest_filled": -8.21, "lowest_empty": -6.41}, "HSE06-D3(BJ)": {"highest_filled": -8.8, "lowest_empty": -6.16}}, "dipole_e_Å": 0.38, "positions_Å": "Sn4 10.12 -1.25 15.52; Sn13 6.24 0.65 17.21; Sn16 5.00 -3.88 16.11; F78 6.92 2.04 15.78; F113 4.58 0.70 15.75; Br147 5.03 -1.72 17.72; Br148 7.49 -0.81 15.33; Br149 8.21 0.57 18.68; Br150 4.93 2.28 18.48"}, {"state": "HBr", "formula": "HBr", "bonded_neighbours_Å": {"H1": "Br2 1.42"}, "bader_charges_e": {"H1": 0.13, "Br2": -0.13}}, {"state": "HF", "formula": "HF", "bonded_neighbours_Å": {"H1": "F2 0.92"}, "bader_charges_e": {"H1": 0.72, "F2": -0.72}}, {"state": "the surface without its Sn atom and 4 F", "formula": "Sn₂₉F₁₁₆", "other_starts_relaxed_by_dft_lie_higher_by_eV": [0.0, 0.07, 0.16], "bonded_neighbours_Å": {"F82": "Sn4 1.90", "F78": "Sn21 1.90", "F77": "Sn10 1.86", "F79": "Sn20 1.90", "Sn21": "F113 1.88, F78 1.90, F114 1.92, F123 2.08, F112 2.10, F143 2.13", "Sn15": "F92 1.86, F93 1.88, F102 2.00, F124 2.01, F91 2.04", "Sn10": "F77 1.86, F70 1.88, F67 2.00, F68 2.01, F69 2.04", "Sn20": "F105 1.89, F79 1.90, F111 2.02, F75 2.03, F99 2.04, F110 2.04"}, "gap_eV": {"r²SCAN+rVV10": 3.42, "HSE06-D3(BJ)": 4.88}, "dipole_e_Å": 0.05, "positions_Å": "Sn10 7.72 16.62 15.20; Sn15 5.11 9.08 15.18; Sn20 5.14 15.41 11.73; Sn21 2.71 14.12 15.61; F77 7.22 15.30 16.40; F78 4.50 13.52 15.63; F79 5.30 15.49 13.62; F82 8.34 12.18 15.63"}, {"state": "SnBr₄", "formula": "SnBr₄", "bonded_neighbours_Å": {"Sn1": "Br5 2.45, Br4 2.45, Br3 2.45, Br2 2.45"}, "bader_charges_e": {"Sn1": 1.76, "Br2": -0.44, "Br3": -0.44, "Br4": -0.44, "Br5": -0.44}, "homo_lumo_gap_eV": {"r²SCAN+rVV10": 3.82, "HSE06-D3(BJ)": 4.65}, "positions_Å": "Sn1 7.73 7.30 7.61; Br2 6.03 6.30 6.16; Br3 7.34 9.72 7.78; Br4 7.61 6.29 9.84; Br5 9.95 6.91 6.66"}, {"state": "SnF₄", "formula": "SnF₄", "bonded_neighbours_Å": {"Sn1": "F5 1.88, F4 1.88, F2 1.88, F3 1.88"}, "bader_charges_e": {"Sn1": 2.72, "F5": -0.68}}, {"state": "SiBr₄", "formula": "SiBr₄", "bonded_neighbours_Å": {"Si1": "Br4 2.19, Br3 2.19, Br5 2.19, Br2 2.19"}, "bader_charges_e": {"Si1": 2.72, "Br5": -0.68}}, {"state": "SiFBr₃", "formula": "SiBr₃F", "bonded_neighbours_Å": {"Si1": "F2 1.58, Br3 2.18, Br4 2.18, Br5 2.18"}, "bader_charges_e": {"Si1": 2.94, "F2": -0.86, "Br5": -0.69}}]}, "run_times": ["r²SCAN+rVV10 relaxation in our DFT code, with the learned potential PET-MAD choosing the steps, 18 runs (145 to 150 atoms): 55 to 201 s each on 16 vCPUs (AMD EPYC, Intel Xeon).", "r²SCAN+rVV10 single point in our DFT code, with a search for lower electronic states, 18 runs (145 to 150 atoms): 74 to 361 s each on 16 vCPUs (AMD EPYC, AMD EPYC 9755, Intel Xeon).", "search for low forms with the learned potential PET-MAD and D3(BJ), 11 runs (145 to 150 atoms): 1,870 to 8,498 s each on 16 vCPUs (AMD EPYC, Intel Xeon).", "search for low forms with the learned potential PET-MAD and D3(BJ) (150 atoms): 3,029 s on 32 vCPUs (AMD EPYC).", "rev-vdW-DF2 single point in our DFT code, with a search for lower electronic states, 5 runs (145 to 150 atoms): 54 to 122 s each on 16 vCPUs (AMD EPYC, Intel Xeon 6975P-C).", "RPBE single point in our DFT code, with a search for lower electronic states, 5 runs (145 to 150 atoms): 41 to 123 s each on 16 vCPUs (AMD EPYC, Intel Xeon, Intel Xeon 6975P-C).", "HSE06-D3(BJ) single point in our DFT code, with a search for lower electronic states, 2 runs (145 to 150 atoms): 19 to 20 s each on one H200.", "ωB97M-V single point in our DFT code, with a search for lower electronic states, 2 runs (145 to 150 atoms): 34 to 40 s each on one H200.", "HSE06-D3(BJ) single point in our DFT code, with a search for lower electronic states, 2 runs (150 atoms): 19 s each on one H100.", "ωB97M-V single point in our DFT code, with a search for lower electronic states, 2 runs (150 atoms): 42 to 43 s each on one H100.", "search for a molecule's low forms with the learned potential OrbMol-v2, 6 runs (2 to 5 atoms): 9 to 16 s each on 8 vCPUs (AMD EPYC, Intel Xeon).", "r²SCAN+rVV10 relaxation of a molecule in our DFT code, with the learned potential OrbMol-v2 choosing the steps, 6 runs (2 to 5 atoms): 12 to 49 s each on 16 vCPUs (AMD EPYC, Intel Xeon).", "r²SCAN+rVV10 single point of a molecule in our DFT code, with a search for lower electronic states, 6 runs (2 to 5 atoms): 32 to 135 s each on 8 vCPUs (AMD EPYC, Intel Xeon).", "rev-vdW-DF2 single point of a molecule in our DFT code, with a search for lower electronic states, 6 runs (2 to 5 atoms): 18 to 81 s each on 8 vCPUs (AMD EPYC, Intel Xeon).", "RPBE single point of a molecule in our DFT code, with a search for lower electronic states, 6 runs (2 to 5 atoms): 9 to 37 s each on 8 vCPUs (AMD EPYC, Intel Xeon).", "HSE06-D3(BJ) single point of a molecule in our DFT code, with a search for lower electronic states, 2 runs (2 atoms): 19 to 21 s each on 8 vCPUs (AMD EPYC).", "ωB97M-V single point of a molecule in our DFT code, with a search for lower electronic states, 2 runs (2 atoms): 59 to 66 s each on 8 vCPUs (AMD EPYC).", "HSE06-D3(BJ) single point of a molecule in our DFT code, with a search for lower electronic states (5 atoms): 28 s on 16 vCPUs (Intel Xeon 6975P-C).", "ωB97M-V single point of a molecule in our DFT code, with a search for lower electronic states (5 atoms): 186 s on 16 vCPUs (Intel Xeon).", "HSE06-D3(BJ) single point of a molecule in our DFT code, with a search for lower electronic states, 3 runs (5 atoms): 10 to 11 s each on one H200.", "ωB97M-V single point of a molecule in our DFT code, with a search for lower electronic states, 2 runs (5 atoms): 13 to 17 s each on one H200.", "HSE06-D3(BJ) single point in our DFT code, with a search for lower electronic states (145 atoms): 587 s on 16 vCPUs (Intel Xeon 6975P-C).", "ωB97M-V single point in our DFT code, with a search for lower electronic states (145 atoms): 1,337 s on 16 vCPUs (AMD EPYC).", "ωB97M-V single point of a molecule in our DFT code, with a search for lower electronic states (5 atoms): 17 s on one H100.", "r²SCAN+rVV10 single point of the bulk crystal in our DFT code, with a search for lower electronic states (5 atoms): 7 s on 16 vCPUs (AMD EPYC).", "rev-vdW-DF2 single point of the bulk crystal in our DFT code, with a search for lower electronic states (5 atoms): 5 s on 16 vCPUs (AMD EPYC).", "RPBE single point of the bulk crystal in our DFT code, with a search for lower electronic states (5 atoms): 6 s on 16 vCPUs (AMD EPYC).", "HSE06-D3(BJ) single point of the bulk crystal in our DFT code, with a search for lower electronic states (5 atoms): 16 s on one H200.", "ωB97M-V single point of the bulk crystal in our DFT code, with a search for lower electronic states (5 atoms): 18 s on one H100."]}